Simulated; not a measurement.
{"formula": "CeAu2Cl6", "space_group": "C2/c", "property": "plasma frequency and Fermi velocity", "method": {"name": "r²SCAN+rVV10", "program": "The DFT code and BoltzTraP2 26.3.1", "known_error": "In our tests on 28 metals, its plasma frequencies missed the measured ones by 13% in the median and were mostly too high, most of all in the magnets Fe and FeSn, at 1.7 and 2.6 times the measured."}, "notes": ["BoltzTraP2 interpolated the bands from 330 irreducible k-points. The sums over the Fermi surface are at 300 K, without spin–orbit coupling. The plasma frequency is Drude's, unscreened. All electrons are taken to have one mean free path λ, which isn't calculated. Correlations that make electrons heavier are left out.", "These are the figures of the magnetic order that is given, and can change much with that order.", "Where Ce's 4f states lie at the Fermi level, their correlation can make the real velocity and plasma frequency far lower.", "The remaining notes are on the crystal's structure and ground state.", "r²SCAN leaves the 4f electron of trivalent Ce at the Fermi level, which can make an insulator a metal. A partly filled 4f shell has several states in r²SCAN, and a calculation can end in one that is up to 0.1 eV per atom above the lowest.", "Without a U, r²SCAN+rVV10 can turn an insulating oxide or halide with moments into a metal.", "r²SCAN+rVV10 can give a metal moments that are too large, or that the real one lacks, and can choose the wrong order."], "caution": "Some of these results are doubtful; see the notes after them.", "values": {"plasma_frequency_eV": 0.5, "rms_fermi_velocity_1e5_m_per_s": 0.65, "resistivity_times_mean_free_path_1e-16_ohm_m2": 207, "lowest_plasma_frequency_eV": 0.04, "highest_plasma_frequency_eV": 0.87, "resistivity_times_mean_free_path_along_best_axis_1e-16_ohm_m2": 72.4, "resistivity_times_mean_free_path_along_worst_axis_1e-16_ohm_m2": null, "spin_polarisation_of_current_percent": -24}, "structure": {"cell": {"a": 12.54, "b": 12.039, "c": 6.526, "beta": 100.47}, "sites": [["Ce", "4e", 0, 0.1129, 0.25], ["Au", "8f", 0.1186, 0.4996, 0.3253], ["Cl", "8f", 0.119, 0.0635, 0.6276], ["Cl", "8f", 0.1297, 0.2375, 0.1048], ["Cl", "8f", 0.1269, 0.3648, 0.5794]], "relaxed_in": "r²SCAN+rVV10", "starting_structure": "a calculated one from the Alexandria database"}, "ground_state": {"method": "r²SCAN+rVV10", "program": "dft", "energy_above_hull_meV_per_atom": 92, "magnetic_order": "ferromagnetic", "kind_of_order_is_decided_in_this_method": false}, "notes_on_the_results": {"notes": ["The plasma frequency is 0.87 eV along c, 0.10 normal to the bc plane and 0.04 along b, with a root mean square of 0.50.", "The resistivity times λ is 72.4 × 10⁻¹⁶ Ω m² along c, 2100 normal to the bc plane and 4500 along b, with a harmonic mean of 207. A product of over 999 isn't given as a value, since it is only rough, and the k-mesh's noise can make it far too low.", "The mean plasma frequency is 0.31 eV for the majority spin and 0.40 eV for the minority spin, which add in squares. In these sums the two spins have 0.49 and 0.13 states per eV and atom, with root-mean-square velocities of 0.45 and 1.13 × 10⁵ m/s. With one relaxation time, the current's spin polarisation is 24%, in favour of the minority spin.", "A plasma frequency under 0.2 eV may be mostly the k-mesh's noise.", "The remaining notes are on the crystal's structure and ground state.", "The crystal's relaxation moved far from the starting structure.", "The magnetic order is undecided, since the lowest states are too close to rank with confidence.", "In its magnetic order, a distortion shifts atoms by up to 0.04 Å, which is averaged out in the structure that is given.", "Spin–orbit coupling takes the ground state's density of states at the Fermi level from 0.47 to 0.78 per eV per atom. So large a change may come from a sharp peak, and is then unreliable."]}, "run_times": {"this_property": ["r²SCAN+rVV10 single point with band energies, 5 runs (18 atoms, 196 k-points, spin-polarised): from 2.2 min (bands at 141 k-points) to 5.0 min (bands at 320 k-points) on 16 vCPUs (Intel Xeon), summing to 19 min.", "BoltzTraP2, band interpolation and Boltzmann transport, 3 runs (18 atoms, 18 bands): from 4 s (330 irreducible k-points) to 5 s (141 irreducible k-points) on 4 vCPUs (AMD EPYC), summing to 14 s.", "Together these used 5.2 vCPU-hours."]}}